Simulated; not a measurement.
{"formula": "C2H12BI3N2", "space_group": "P2_1/m", "property": "band gap", "method": {"name": "HSE06, without phonons or spin–orbit coupling, but for the values that name the coupling", "program": "dft", "known_error": ""}, "notes": ["The change that spin–orbit coupling makes to the gap is from HSE06 made self-consistent with it.", "Coordinates of k are in the reciprocal axes of the conventional cell."], "structure": {"cell": {"a": 9.187, "b": 7.131, "c": 9.418, "beta": 119.37}, "sites": [["C", "2e", 0.1414, 0.25, 0.0004], ["C", "2e", 0.1642, 0.25, 0.4733], ["H", "2e", 0.2195, 0.25, 0.1324], ["H", "2e", 0.2515, 0.25, 0.4264], ["H", "4f", 0.0573, 0.1083, 0.6893], ["H", "4f", 0.0629, 0.1257, 0.96], ["H", "4f", 0.0862, 0.1252, 0.4327], ["H", "4f", 0.3246, 0.1347, 0.9643], ["H", "4f", 0.3358, 0.135, 0.6909], ["B", "2e", 0.1388, 0.25, 0.73], ["N", "2e", 0.2484, 0.25, 0.9227], ["N", "2e", 0.259, 0.25, 0.6544], ["I", "2e", 0.6364, 0.25, 0.3396], ["I", "2e", 0.6621, 0.25, 0.6582], ["I", "2e", 0.6943, 0.25, 0.9913]], "relaxed_in": "r²SCAN+rVV10", "starting_structure": "a measured one from the Crystallography Open Database"}, "values": {"band_gap_eV": 1.78, "gap_type": "direct", "valence_top_at": "zone-boundary point k = (0.5, 0, −0.5)", "conduction_bottom_at": "zone-boundary point k = (0.5, 0, −0.5)", "least_direct_gap_eV": 1.78, "band_gap_with_spin_orbit_eV": 1.67, "least_direct_gap_with_spin_orbit_eV": 1.67}, "ground_state": {"method": "r²SCAN+rVV10", "program": "dft", "energy_above_hull_meV_per_atom": 112, "band_gap_eV": 1.47, "band_gap_with_spin_orbit_eV": 1.35, "magnetic_order": "none"}, "notes_on_the_results": {"notes": ["The valence bands are as high at the zone-boundary point k = (0, 0, 0.5), to within 0.01 eV."]}, "run_times": {"this_property": ["HSE06 single point with band energies (40 atoms, 36 k-points, bands at 7 k-points): 33 s on 32 vCPUs (AMD EPYC).", "HSE06 single point with band energies (40 atoms, 9 k-points, bands at 2 k-points): 17 s on 16 vCPUs (AMD EPYC).", "HSE06+SOC single point with band energies (40 atoms, 9 k-points, bands at 2 k-points): 1.7 min on 32 vCPUs (Intel Xeon).", "Together these used 77 vCPU-minutes."]}}